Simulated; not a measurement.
{"layers_of": "MeCp", "formula": "C6H7", "series": "Only the coverage changes.", "abbreviations": {"MeCp": "methylcyclopentadienyl, C6H7"}, "face": "ScSi(010)", "about": "Part of a network of reactions for the thermal atomic layer deposition of ScSi on itself. The slab was cut from the crystal at rev-vdW-DF2's lattice (a = 3.975, b = 9.870, c = 3.658 Å), and is 7.6 Å thick, with its lowest 50% of atoms held and Sc and Si outermost. In rev-vdW-DF2 it had the lowest surface energy of 26 endings of 9 low-index faces that aren't polar, each in its smallest cell, at chemical potentials midway between those of the film's equilibria with its two neighbouring solids. In rev-vdW-DF2's tests of this slab with Cl, CO and an adatom, a finer k-mesh than the energies' moved an energy of adsorption by up to 0.01 eV (0.6%), a wider cell (where the site was the same) by 0.007 eV (0.3%), and more held layers by 0.02 eV (1.1%), where the percentages are of those energies' mean size. Its low work function can bring the program's warning of density in the vacuum, but 7.5 Å more vacuum moved the energies of HN(CH₃)₂, CH₃ and Br by at most 0.001 eV (0.1% of their binding).", "method": "Plane-wave PAW DFT in our DFT code. rev-vdW-DF2 made the structures and vibrations, from starts that learned potentials proposed, and r²SCAN+rVV10, optB88-vdW and RPBE are single points on those structures. optB88-vdW is close kin to rev-vdW-DF2, so their agreement shows little. RPBE has no dispersion, so it binds large fragments too weakly, to the slab and to each other. A star marks what is adsorbed. Energies are electronic, with no zero-point energy unless they say so. PET-MAD ran with D3 dispersion. The slab is Sc32Si32, with its lowest 32 atoms held, in a cell of 1.16 nm² by 27.5 Å, with a dipole correction. Its k-mesh is 2×2 shifted for structures and 3×3 for energies, which are extrapolated from a Gaussian smearing of 0.2 eV. Each energy had a search for lower electronic states. rev-vdW-DF2's also tested for a magnet, and the other methods have spin only where it found one. Each layer is the lowest that was found with every copy whole and touching the slab, and with no atom of the slab over about 1.8 Å from its site. It has to repeat with the cell, so an order that doesn't fit is missed. Copies may not come within bonding distance, of about 1.25 single bonds, except by metal, Si or B atoms, or as bare P. Nothing here tests a layer against breaking up, or against a compound of the film. The cell holds only a few copies, and some counts can't pack evenly in it. So where the binding jumps, and by how much, depends on the cell as well as on the ligand. ", "known_errors": ["Against 9 binding energies of H, O and small molecules on Ru, Rh and Ir, derived from measurements, the mean absolute error was 0.33 eV (29% of the mean size) in rev-vdW-DF2, 0.49 (43%) in r²SCAN+rVV10, 0.33 (29%) in optB88-vdW and 0.29 (25%) in RPBE. In rev-vdW-DF2, all of them were too strong. RPBE's error is mostly that of NH₃ and two alkanes, which it binds too weakly or not at all. In rev-vdW-DF2, 7 differences between them of over 0.2 eV (0.61 on average) were 25% off, and 100% had the right sign. So rev-vdW-DF2 missed our pass mark (0.2 eV and 25%, with differences under 50% off and 85% right in sign). Trends between faces are barely tested. No measured case had a halogen, a precursor or a large ligand, or was on Mo or a compound.", "Against the 7 densest layers seen in vacuum on Ru and Rh, the mean absolute error was 0.10 of a layer (17% of the mean size) in rev-vdW-DF2, 0.14 (23%) in r²SCAN+rVV10, 0.10 (17%) in optB88-vdW and 0.08 (14%) in RPBE. Ours end where one more molecule binds by under 30 kT, partly at assumed temperatures, and Cl's and Br's were 56% and 31% too dense in rev-vdW-DF2, though slow sticking may limit the measured ones. Against 2 measured falls of binding with coverage on Ru, the mean absolute error was 0.18 eV (41% of the mean size) in rev-vdW-DF2, 0.15 (34%) in r²SCAN+rVV10, 0.18 (40%) in optB88-vdW and 0.07 (16%) in RPBE. So rev-vdW-DF2 met our pass mark (20% in the layers, and 0.2 eV and 50% in the falls). No measured case was of a large ligand, or on Mo or a compound.", "For 42 random fragments and faces, a search twice as long from another seed differed by 0.010 eV a copy on average over 216 counts (4% of their mean change with coverage), and 0.24 at worst, where no atom of the slab had moved by over 0.8 Å. Where one had, it was 0.037 eV a copy on average over 69 counts (11% of their mean change with coverage), and 0.23 at worst.", "In 54 random cases with no spin in the narrower cells, VASP's r²SCAN+rVV10 gave the changes in a copy's mean energy with coverage within 0.011 eV of this program's on average (2.4% of their mean size), and 0.05 eV at worst."], "search": "At each count the learned potential PET-MAD began 64 to 96 relaxations, of ordered and random arrangements and of changes to the lowest. Another learned potential also ranked the lowest, with short anneals. DFT relaxed up to 5 of each count, and a lower one may exist.", "reaction": "6 CH4(g) → (MeCp)* + 8.5 H2(g)", "how_to_read": "A further copy's energy is the mean for those added since the row before. Structures have z from the clean slab's highest atom, and leave out H. Distances between copies leave out H.", "clean_face_in_rev-vdW-DF2": {"sides_Å": [[10.8, 0.0], [-0.9, 10.77]], "repeats_of_its_smallest_cell": 8, "work_function_eV": 2.93, "highest_atoms_Å": "Si 6.81 7.40 -2.08; Si 1.41 7.40 -2.08; Si 4.34 4.71 -2.08; Si 7.26 2.02 -2.08; Si 9.74 4.71 -2.08; Si 1.86 2.02 -2.08; Si 3.89 10.10 -2.08; Si 9.29 10.10 -2.08; Si 5.58 6.06 -0.42; Si 0.17 6.06 -0.42; Si 3.10 3.37 -0.42; Si 6.02 0.67 -0.42; Si 8.50 3.37 -0.42; Si 0.62 0.67 -0.42; Si 2.65 8.75 -0.42; Si 8.05 8.75 -0.42; Sc 8.28 6.06 0.00; Sc 2.87 6.06 0.00; Sc 5.80 3.37 0.00; Sc 8.72 0.67 0.00; Sc 0.40 3.37 0.00; Sc 3.32 0.67 0.00; Sc 5.35 8.75 0.00; Sc -0.05 8.75 0.00"}, "layers": [{"copies": 1, "per_nm²": 0.9, "each_further_copy_eV": {"rev-vdW-DF2": 4.27, "r²SCAN+rVV10": 5.01, "optB88-vdW": 4.16, "RPBE": 6.03, "range": "1.87 eV, 38% of their mean size (0.85 eV without RPBE)", "signs": "agree"}, "in_rev-vdW-DF2": {"copies_by_their_bonds": {"C to 1 Sc (×6)": 1}, "bonds_to_the_slab_Å": {"C–Sc": "2.53 to 2.74"}, "mean_bader_charge_e": -0.76, "work_function_eV": 3.07, "largest_move_of_a_slab_atom_Å": 0.39, "structure_Å": "C 10.60 2.72 2.65; C 9.59 1.62 2.56; C 9.87 0.22 2.60; C 8.64 -0.47 2.67; C 7.59 0.48 2.67; C 8.17 1.77 2.60"}}, {"copies": 2, "per_nm²": 1.7, "each_further_copy_eV": {"rev-vdW-DF2": 4.21, "r²SCAN+rVV10": 4.94, "optB88-vdW": 4.07, "RPBE": 6.14, "range": "2.07 eV, 43% of their mean size (0.87 eV without RPBE)", "signs": "agree"}, "mean_of_all_copies_eV": {"rev-vdW-DF2": 4.24, "r²SCAN+rVV10": 4.97, "optB88-vdW": 4.11, "RPBE": 6.09}, "in_rev-vdW-DF2": {"copies_by_their_bonds": {"C to 1 Sc (×6)": 2}, "bonds_to_the_slab_Å": {"C–Sc": "2.54 to 2.71"}, "to_the_nearest_other_copy_Å": "3.70", "mean_bader_charge_e": -0.75, "work_function_eV": 3.2, "largest_move_of_a_slab_atom_Å": 0.39, "structure_Å": "C 2.31 5.45 2.64; C 1.30 4.35 2.56; C 1.58 2.96 2.61; C 0.35 2.26 2.69; C -0.70 3.22 2.69; C -0.11 4.50 2.61; C 7.27 10.83 2.64; C 6.26 9.73 2.56; C 6.53 8.34 2.61; C 5.30 7.64 2.69; C 4.26 8.60 2.69; C 4.84 9.89 2.61"}}, {"copies": 3, "per_nm²": 2.6, "each_further_copy_eV": {"rev-vdW-DF2": 5.05, "r²SCAN+rVV10": 5.77, "optB88-vdW": 4.86, "RPBE": 7.4, "range": "2.54 eV, 44% of their mean size (0.91 eV without RPBE)", "signs": "agree"}, "mean_of_all_copies_eV": {"rev-vdW-DF2": 4.51, "r²SCAN+rVV10": 5.24, "optB88-vdW": 4.36, "RPBE": 6.52}, "in_rev-vdW-DF2": {"copies_by_their_bonds": {"C to 1 Sc (×5)": 1, "C to 1 Sc (×4)": 1, "C to 1 Sc (×6); H to 1 Sc": 1}, "bonds_to_the_slab_Å": {"C–Sc": "2.50 to 2.80", "H–Sc": "2.29"}, "to_the_nearest_other_copy_Å": "3.25 to 3.71", "mean_bader_charge_e": -0.75, "work_function_eV": 3.27, "largest_move_of_a_slab_atom_Å": 0.46, "structure_Å": "C 1.38 9.06 3.07; C 2.10 10.35 2.81; C 3.48 10.52 2.54; C 3.77 11.91 2.53; C 2.57 12.61 2.78; C 1.55 11.65 2.95; C 7.96 6.05 2.75; C 6.48 6.10 2.53; C 5.59 4.99 2.49; C 4.26 5.49 2.40; C 4.32 6.91 2.38; C 5.69 7.28 2.45; C 10.55 2.88 2.58; C 9.66 1.67 2.53; C 10.07 0.30 2.49; C 8.94 -0.51 2.66; C 7.81 0.33 2.79; C 8.25 1.67 2.71"}}, {"copies": 4, "per_nm²": 3.4, "each_further_copy_eV": {"rev-vdW-DF2": 5.94, "r²SCAN+rVV10": 6.59, "optB88-vdW": 5.76, "RPBE": 8.36, "range": "2.60 eV, 39% of their mean size (0.83 eV without RPBE)", "signs": "agree"}, "mean_of_all_copies_eV": {"rev-vdW-DF2": 4.87, "r²SCAN+rVV10": 5.58, "optB88-vdW": 4.71, "RPBE": 6.98}, "in_rev-vdW-DF2": {"copies_by_their_bonds": {"C to 1 Sc (×6); H to 1 Sc": 1, "C to 1 Sc (×2); H to 1 Sc": 1, "C to 1 Sc (×6); H to 1 Sc (×2)": 1, "C to 1 Sc (×5); H to 1 Sc (×2)": 1}, "bonds_to_the_slab_Å": {"C–Sc": "2.38 to 2.77", "H–Sc": "2.25 to 2.29"}, "to_the_nearest_other_copy_Å": "3.12 to 3.17", "mean_bader_charge_e": -0.7, "work_function_eV": 3.65, "largest_move_of_a_slab_atom_Å": 0.57, "structure_Å": "C 1.25 -1.34 2.56; C 2.38 -0.37 2.45; C 2.35 1.05 2.46; C 3.67 1.53 2.52; C 4.53 0.41 2.52; C 3.74 -0.75 2.49; C 3.57 3.81 5.18; C 2.78 4.40 4.05; C 3.11 5.56 3.32; C 2.10 5.79 2.35; C 1.12 4.73 2.49; C 1.55 3.92 3.56; C 5.81 8.16 2.50; C 7.02 7.29 2.50; C 8.38 7.71 2.48; C 9.20 6.59 2.76; C 8.35 5.47 2.94; C 7.01 5.91 2.77; C 6.70 2.81 2.52; C 7.84 1.87 2.68; C 7.75 0.53 3.14; C 9.05 0.03 3.33; C 9.96 1.03 2.98; C 9.23 2.17 2.57"}}, {"copies": 5, "per_nm²": 4.3, "each_further_copy_eV": {"rev-vdW-DF2": 6.97, "r²SCAN+rVV10": 7.84, "optB88-vdW": 6.78, "RPBE": 8.78, "range": "2.00 eV, 26% of their mean size (1.06 eV without RPBE)", "signs": "agree"}, "mean_of_all_copies_eV": {"rev-vdW-DF2": 5.29, "r²SCAN+rVV10": 6.03, "optB88-vdW": 5.13, "RPBE": 7.34}, "in_rev-vdW-DF2": {"copies_by_their_bonds": {"C to 1 Sc (×2); H to 1 Sc": 3, "C to 1 Sc (×6); H to 1 Sc (×2)": 1, "C to 1 Sc (×5)": 1}, "bonds_to_the_slab_Å": {"C–Sc": "2.38 to 2.82", "H–Sc": "2.18 to 2.28"}, "to_the_nearest_other_copy_Å": "2.94 to 3.13", "mean_bader_charge_e": -0.65, "work_function_eV": 4.03, "largest_move_of_a_slab_atom_Å": 0.36, "structure_Å": "C -0.60 11.07 5.69; C 0.14 10.49 4.52; C 1.01 11.19 3.68; C 1.41 10.34 2.60; C 0.73 9.09 2.80; C -0.01 9.19 4.00; C 10.62 2.71 2.45; C 9.56 1.67 2.32; C 9.86 0.28 2.37; C 8.65 -0.43 2.49; C 7.59 0.50 2.47; C 8.14 1.79 2.37; C 6.32 1.54 5.47; C 5.55 2.03 4.29; C 5.58 3.33 3.75; C 4.80 3.37 2.58; C 4.23 2.05 2.38; C 4.72 1.26 3.48; C 5.30 6.60 5.54; C 4.70 7.11 4.28; C 3.76 6.46 3.46; C 3.51 7.25 2.30; C 4.30 8.46 2.46; C 4.99 8.36 3.68; C 10.88 5.82 3.31; C 9.48 6.04 2.81; C 8.43 5.10 2.86; C 7.21 5.74 2.53; C 7.50 7.09 2.29; C 8.90 7.28 2.41"}}], "denser_layers": "With 6 copies PET-MAD's relaxations left no such layer: two copies came within bonding distance (50 starts); a copy rose out of contact with the slab (14 starts). DFT didn't try that count. So the last row is where the search ended, and a real layer may saturate before or after it.", "whether_the_methods_agree_on_further_copies": {"margin_eV": 0.05, "on_each_member's_sign": {"agree": 5, "disagree": 0}, "on_each_pair's_order": {"agree": 9, "disagree": 1}}, "run_times": ["a search for a fragment's layers with the learned potential PET-MAD (168 atoms): 3,678 s on 16 vCPUs (AMD EPYC).", "anneals by molecular dynamics, and relaxations with a learned potential, and not DFT, 5 runs (77 to 129 atoms): 90 to 166 s each on one shared H100.", "relaxations with a learned potential, and not DFT, 5 runs (77 to 129 atoms): 2 to 4 s each on one shared H100.", "rev-vdW-DF2 relaxation of a slab in our DFT code, 23 runs (64 to 129 atoms): 35 to 1,912 s each on 16 vCPUs (AMD EPYC, Intel Xeon).", "rev-vdW-DF2 single point on a slab in our DFT code, with a search for lower electronic states, 7 runs (64 to 129 atoms): 44 to 473 s each on 16 vCPUs (AMD EPYC, Intel Xeon).", "r²SCAN+rVV10 single point on a slab in our DFT code, with a search for lower electronic states, 6 runs (64 to 129 atoms): 101 to 376 s each on 16 vCPUs (AMD EPYC, Intel Xeon).", "optB88-vdW single point on a slab in our DFT code, with a search for lower electronic states, 6 runs (64 to 129 atoms): 38 to 174 s each on 16 vCPUs (AMD EPYC, Intel Xeon).", "RPBE single point on a slab in our DFT code, with a search for lower electronic states, 6 runs (64 to 129 atoms): 38 to 118 s each on 16 vCPUs (AMD EPYC, Intel Xeon)."]}